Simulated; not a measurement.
{"formula": "AgHg2BS4", "space_group": "Pmn2_1", "property": "Seebeck coefficient against doping and temperature", "of": {"carriers": "electrons"}, "method": {"name": "Boltzmann equation at a constant relaxation time, on r²SCAN's bands with spin–orbit coupling", "program": "The DFT code and BoltzTraP2 26.3.1", "known_error": "In our tests on 18 doped crystals with gaps under 1 eV in r²SCAN, it missed 76 measured coefficients by 24 μV/K in the median, and nine in ten by under 100."}, "notes": ["BoltzTraP2 interpolated the bands from 143 k-points that symmetry leaves distinct, and misses further points near the edges by about 2 meV.", "Each mass is that of one parabolic band with as many electrons and the same conductivity or Seebeck coefficient. Those are of the electrons alone, and count the undoped crystal's own among them.", "The values without an axis are for grains of all orientations side by side.", "While one sign of carrier conducts, the coefficient depends on how the relaxation time changes with energy, and not on its length. The second set of values has scattering in proportion to the density of states, which in doped crystals missed measurements by more, nearly always falling short, and sometimes had the wrong sign.", "The highest power factor is sought among the dopings of 10¹⁷ to 10²¹ per cm³ that give the coefficient the carriers' own sign, and leave the Fermi level within 0.5 eV of the gap.", "Doping only moves the Fermi level in the static crystal's bands, which is crude at 10²¹ per cm³. Phonon drag and polarons are left out, and whether the crystal can be so doped or so heated isn't calculated.", "The remaining notes are on the crystal's structure and ground state.", "r²SCAN puts Cu's and Ag's filled d levels too high, so such a compound's gap is typically 0.6 to 1.1 eV too narrow, and can close."], "caution": "Some of these results are doubtful; see the notes after them.", "structure": {"cell": {"a": 7.796, "b": 6.621, "c": 6.456}, "sites": [["Ag", "2a", 0, 0.148, 0], ["Hg", "4b", 0.2432, 0.2992, 0.4694], ["B", "2a", 0, 0.8108, 0.4944], ["S", "2a", 0, 0.0816, 0.6084], ["S", "2a", 0, 0.8099, 0.1947], ["S", "4b", 0.2088, 0.6784, 0.5848]], "relaxed_in": "r²SCAN", "starting_structure": "a calculated one from the Alexandria database"}, "values": {"net_doping_per_cm3": [1e+18, 1e+19, 1e+20, 1e+21], "seebeck_coefficient_microvolt_per_K": {"300 K": [-251, -94, -27, null], "600 K": [-344, -164, -54, null], "900 K": [-399, -215, -80, null]}, "seebeck_coefficient_with_scattering_by_density_of_states_microvolt_per_K": {"300 K": [-198, -55, -5, null], "600 K": [-284, -108, -12, null], "900 K": [-335, -151, -23, null]}, "seebeck_coefficient_by_axis_microvolt_per_K": {"a": {"300 K": [-251, -94, -27, null], "600 K": [-344, -163, -54, null], "900 K": [-399, -215, -80, null]}, "b": {"300 K": [-251, -94, -26, null], "600 K": [-344, -163, -53, null], "900 K": [-398, -215, -80, null]}, "c": {"300 K": [-252, -94, -27, null], "600 K": [-345, -164, -54, null], "900 K": [-400, -216, -80, null]}}, "conductivity_over_relaxation_time_1e18_per_ohm_m_s": {"300 K": [0.18, 1.6, 11, null], "600 K": [0.16, 1.5, 10, null], "900 K": [0.15, 1.4, 10, null]}, "conductivity_over_relaxation_time_by_axis_1e18_per_ohm_m_s": {"a": {"300 K": [0.17, 1.5, 10, null], "600 K": [0.15, 1.4, 10, null], "900 K": [0.14, 1.3, 9.6, null]}, "b": {"300 K": [0.15, 1.3, 8.9, null], "600 K": [0.13, 1.2, 8.7, null], "900 K": [0.12, 1.1, 8.3, null]}, "c": {"300 K": [0.21, 1.9, 13, null], "600 K": [0.19, 1.8, 13, null], "900 K": [0.18, 1.7, 12, null]}}, "undoped_seebeck_coefficient_microvolt_per_K": {"600 K": -654, "900 K": -453}, "undoped_seebeck_coefficient_with_scattering_by_density_of_states_microvolt_per_K": {"600 K": -791, "900 K": -509}, "undoped_seebeck_coefficient_by_axis_microvolt_per_K": {"a": {"600 K": -674, "900 K": -465}, "b": {"600 K": -579, "900 K": -415}, "c": {"600 K": -693, "900 K": -471}}, "undoped_conductivity_over_relaxation_time_1e18_per_ohm_m_s": {"600 K": 0.00045, "900 K": 0.02}, "undoped_conductivity_over_relaxation_time_by_axis_1e18_per_ohm_m_s": {"a": {"600 K": 0.00043, "900 K": 0.019}, "b": {"600 K": 0.00039, "900 K": 0.018}, "c": {"600 K": 0.00053, "900 K": 0.024}}, "undoped_carriers_of_each_sign_per_cm3": {"600 K": 2500000000000000.0, "900 K": 1.3e+17}, "fermi_level_above_the_conduction_band_bottom_eV": {"300 K": [0.0, 0.1, 0.39, null], "600 K": [-0.07, 0.08, 0.38, null], "900 K": [-0.17, 0.03, 0.36, null]}, "conductivity_mass_in_electron_masses": {"300 K": [0.16, 0.18, 0.26, null], "600 K": [0.18, 0.19, 0.27, null], "900 K": [0.2, 0.21, 0.28, null]}, "seebeck_mass_in_electron_masses": {"300 K": [0.15, 0.15, 0.19, null], "600 K": [0.16, 0.16, 0.2, null], "900 K": [0.16, 0.17, 0.2, null]}, "highest_power_factor_over_relaxation_time_1e10_W_per_m_K2_s": {"300 K": 1.5, "600 K": 4.1, "900 K": 7.3}, "doping_at_that_power_factor_per_cm3": {"300 K": 5e+18, "600 K": 2e+19, "900 K": 3e+19}, "seebeck_coefficient_at_that_power_factor_microvolt_per_K": {"300 K": -133, "600 K": -136, "900 K": -134}, "gap_of_these_bands_eV": 0.97}, "ground_state": {"method": "r²SCAN", "program": "dft", "energy_above_hull_meV_per_atom": 29, "magnetic_order": "none"}, "notes_on_the_results": {"notes": ["The bands have a gap of 0.97 eV, against a gap of 0.99 eV without spin–orbit coupling.", "Within 0.3 eV of their bottom, the conduction bands have minima at Γ (one valley).", "The undoped values hang on the gap, and the coefficient above all on the assumption that electrons and holes have the same relaxation time. At 600 K they hold only for a perfect crystal, since a real one's defects can outnumber so few carriers. At 600 K the coefficient can be tens of μV/K off, since the sums count no state over 18 kT from the Fermi level. At 300 K the gap is too wide for the sums to give them.", "A null Seebeck coefficient at one doping is where the Fermi level would lie over 0.5 eV beyond the gap, which wasn't calculated."]}, "run_times": {"this_property": ["r²SCAN+SOC single point with band energies, 4 runs (16 atoms, 72 k-points): from 59 s (bands at 23 k-points) to 89 s (bands at 87 k-points) on 16 vCPUs (Intel Xeon), summing to 4.9 min.", "BoltzTraP2, band interpolation and Boltzmann transport (16 atoms, 20 bands, 143 irreducible k-points): 8 s on 4 vCPUs (AMD EPYC).", "BoltzTraP2, band interpolation and search for valleys (16 atoms, 20 bands, 143 irreducible k-points): 6 s on 4 vCPUs (AMD EPYC).", "Together these used 80 vCPU-minutes."]}}